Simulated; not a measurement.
{"material": "Hf0.5Zr0.5O2 with La on 12.5% of the cation sites and F on 6.25% of the anion sites, stress-free", "series": ["Hf0.5Zr0.5O2 with 4 X on cation sites and 4 F on anion sites, in a cell of 32 formula units, stress-free: the element X changes", "Hf0.5Zr0.5O2 with n La on cation sites and n F on anion sites, in a cell of 32 formula units, stress-free: the number n changes", "Fluorite oxides with 4 La on cation sites and 4 F on anion sites, in a cell of 32 formula units, stress-free: the host changes"], "method": "Plane-wave PAW DFT in our DFT code, with static nuclei, in a neutral periodic cell of 32 formula units, Hf14Zr14La4O60F4. Structures were searched with the learned potential PET-MAD, which also proposed the steps, and relaxed on r²SCAN+rVV10's forces at the k-point (¼, ¼, ¼). Values in r²SCAN, PBEsol and LDA are each relaxed again in that functional, on its own lattice, and HSE06's are single points on the r²SCAN+rVV10 structures. Energies, gaps and charges are taken on four k-points that include Γ, after a search for lower electronic states, which also tries spin in the main method, and in the others if the gap is narrow. A gap is between the last filled and the first empty level there, a defect's included. The smooth cutoff is centred at 570 eV, or 510 eV in HSE06. The cell's edges are free and its angles held, but for the monoclinic phase's own. The polar phase's long axis is a, its polar and spacer layers alternate along b, and its polar axis is c. Space groups are those of the pure oxides. Each phase was tested for a plateau by relaxing its atoms further, towards 0.001 eV/Å, and then its cell if they moved, and any fall of over 0.5 meV per formula unit was kept. The cations are in one fixed quasi-random arrangement. Coordinations are Hoppe's effective ones, with their weighted bond lengths. PET-MAD tried each compensating vacancy or guest anion on each site in turn, separately in each stress-free phase. The search for the tetragonal phase leans against forms in which Hf and Zr lose their eighth bond, and of two searches for a sevenfold phase, one that keeps it whole is preferred to one that half collapses. Two cells' levels are lined up by the mean electrostatic potential at their O atoms. There is no vibrational, surface or interface energy.", "known_errors": ["The checks against measurements give mean differences, for r²SCAN+rVV10 unless another method is named. Our marks were set beforehand. A value's is in brackets, and changes between compositions or stresses have to be within 50% of their size, with 80% going the right way.", "The polar phase's lattice constants, against measured ones of HfO2 with Ce, Y or Zr and of ZrO2: 0.6% off on 16 values (mark 1%). This met our marks.", "The HSE06 gap, against a film of Hf0.5Zr0.5O2: 6% too high on 1 value (mark 10%). This met our marks.", "The tetragonal phase's energy over the monoclinic's at 0 K, against the heats of that change in hot HfO2 and ZrO2: 28% too high on 2 values (mark 30%); the change is 98% off. This missed our marks.", "Whether the dopants with which one lab found a high remanent polarisation (Y, La, Sr, Ba, Nd, Sm and Er) favour polar over monoclinic HfO2, at 6.25%, more than those with a low one (Al, Ga, In, Mg, Co and Ni): 42 of 42 pairs go the right way. This met our marks. The order within either group wasn't tested.", "Which way HfO2's phases move with more Y, Sr, Ba, Mg or Ce, against experiment: 5 of 6 go the right way. This met our marks. The wrong one is Mg's.", "Other dopants weren't checked, nor the effects of vacancies or strain.", "VASP's r²SCAN+rVV10 differs by 6% on 23 energies (of 36 meV per formula unit on average).", "In undoped crystals, on 33 energies (of 47 meV per formula unit on average), the differences from the RPA are 6% for r²SCAN+rVV10, 33% for r²SCAN, 13% for PBEsol, 35% for LDA and 50% for HSE06.", "A doped cell's stress-free phases are searched twice, the second time harder. So a lower form may remain.", "Another quasi-random arrangement of the dopants changed 84 energies between phases by 24% on average, and 28 meV per formula unit at most."], "doubts": ["Some of these results are doubtful; see the notes after them."], "energy_over_the_polar_phase_meV_per_formula_unit": {"monoclinic (P2₁/c)": {"r²SCAN+rVV10": -13.8, "r²SCAN": -29.3, "PBEsol": -30.0, "LDA": -16.5, "HSE06": -43.5, "methods_agree_on_the_sign": "yes"}, "antipolar orthorhombic (Pbca)": {"r²SCAN+rVV10": -5.2, "r²SCAN": -1.3, "PBEsol": -3.7, "LDA": -5.5, "HSE06": 0.9, "methods_agree_on_the_sign": "too close to tell"}, "tetragonal (P4₂/nmc)": {"r²SCAN+rVV10": 13.1, "r²SCAN": 14.1, "PBEsol": 10.1, "LDA": 4.1, "HSE06": 13.5, "methods_agree_on_the_sign": "yes"}, "non-polar orthorhombic (Pbcn)": {"r²SCAN+rVV10": 51.4, "r²SCAN": 27.5, "HSE06": 17.7, "methods_agree_on_the_sign": "yes among these, but there is no value in PBEsol and LDA"}}, "lowest_of_these": {"r²SCAN+rVV10": "monoclinic", "r²SCAN": "monoclinic", "PBEsol": "monoclinic", "LDA": "monoclinic", "HSE06": "monoclinic"}, "r²SCAN+rVV10_over_the_polar_phase_in_two_other_quasi_random_arrangements_searched_once_meV_per_formula_unit": [{"monoclinic": -15.6, "antipolar": -10.8, "tetragonal": -5.9}, {"monoclinic": -13.5, "antipolar": -8.1, "tetragonal": 5.9}], "changes": {"from": "Hf0.5Zr0.5O2, stress-free", "the monoclinic (P2₁/c) phase's energy over the polar phase's, in meV per formula unit": {"r²SCAN+rVV10": 25.1, "r²SCAN": 26.4, "PBEsol": 26.4, "LDA": 27.7, "HSE06": 22.1, "methods_agree_on_the_sign": "yes"}, "the antipolar orthorhombic (Pbca) phase's energy over the polar phase's, in meV per formula unit": {"r²SCAN+rVV10": 11.6, "r²SCAN": 11.7, "PBEsol": 10.3, "LDA": 10.4, "HSE06": 11.4, "methods_agree_on_the_sign": "yes"}, "the tetragonal (P4₂/nmc) phase's energy over the polar phase's, in meV per formula unit": {"r²SCAN+rVV10": -40.8, "r²SCAN": -42.3, "PBEsol": -40.4, "LDA": -35.1, "HSE06": -40.7, "methods_agree_on_the_sign": "yes"}, "the non-polar orthorhombic (Pbcn) phase's energy over the polar phase's, in meV per formula unit": {"r²SCAN+rVV10": -36.9, "r²SCAN": -19.0, "HSE06": -1.8, "methods_agree_on_the_sign": "too close to tell among these, but there is no value in PBEsol and LDA"}, "the polar phase's gap, in eV": {"r²SCAN+rVV10": -0.12, "r²SCAN": -0.1, "PBEsol": -0.1, "LDA": -0.13, "HSE06": -0.13, "methods_agree_on_the_sign": "yes"}, "the polar phase's last filled and first empty levels, in eV": {"HSE06": [-0.05, -0.17]}}, "phases": {"polar orthorhombic (Pca2₁)": {"search": "PET-MAD relaxed 251 starts, of which 251 kept this phase, and r²SCAN+rVV10 refined 18.", "r²SCAN+rVV10": {"a_b_c_A": [5.327, 5.122, 5.17], "volume_per_cation_site_A3": 35.27, "by_element": {"La": {"coordination": 7.1, "bond_A": 2.403, "bader_charge_e": 2.17}, "Hf": {"coordination": 6.6, "bond_A": 2.133, "bader_charge_e": 2.73}, "Zr": {"coordination": 6.6, "bond_A": 2.145, "bader_charge_e": 2.69}, "O": {"coordination": 3.3, "bond_A": 2.149, "bader_charge_e": -1.35}, "F": {"coordination": 2.6, "bond_A": 2.218, "bader_charge_e": -0.81}}, "mean_anion_shifts_from_fluorite_A": {"tetragonal_along_a": 0.342, "polar_along_c": 0.254, "antipolar_along_c": 0.256}, "rms_shift_from_the_pure_phase_A": 0.18}, "r²SCAN": {"a_b_c_A": [5.347, 5.135, 5.183]}, "PBEsol": {"a_b_c_A": [5.316, 5.116, 5.161]}, "LDA": {"a_b_c_A": [5.265, 5.077, 5.121]}, "gap_eV": {"r²SCAN+rVV10": 4.46, "r²SCAN": 4.48, "PBEsol": 3.93, "LDA": 3.92, "HSE06": 5.59}, "lowest_sites_found": [{"what": "F", "bonded_sites": ["Hf", "La", "Zr"], "nearest_dopant_A": 2.2}, {"what": "F", "bonded_sites": ["Hf", "La", "Zr"], "nearest_dopant_A": 2.1}, {"what": "F", "bonded_sites": ["Hf", "Hf", "Zr"], "nearest_dopant_A": 3.5}, {"what": "F", "bonded_sites": ["Hf", "Zr", "Zr"], "nearest_dopant_A": 4.4}]}, "monoclinic (P2₁/c)": {"search": "PET-MAD relaxed 251 starts, of which 251 kept this phase, and r²SCAN+rVV10 refined 18.", "r²SCAN+rVV10": {"a_b_c_A": [5.385, 5.228, 5.231], "angles_deg": [90.0, 90.0, 98.6], "volume_per_cation_site_A3": 36.4, "by_element": {"La": {"coordination": 6.8, "bond_A": 2.382, "bader_charge_e": 2.17}, "Hf": {"coordination": 6.6, "bond_A": 2.13, "bader_charge_e": 2.72}, "Zr": {"coordination": 6.6, "bond_A": 2.144, "bader_charge_e": 2.68}, "O": {"coordination": 3.3, "bond_A": 2.149, "bader_charge_e": -1.35}, "F": {"coordination": 2.6, "bond_A": 2.258, "bader_charge_e": -0.81}}}, "r²SCAN": {"a_b_c_A": [5.404, 5.245, 5.242], "angles_deg": [90.0, 90.0, 98.7]}, "PBEsol": {"a_b_c_A": [5.374, 5.224, 5.229], "angles_deg": [90.0, 90.0, 99.0]}, "LDA": {"a_b_c_A": [5.324, 5.178, 5.189], "angles_deg": [90.0, 90.0, 98.9]}, "gap_eV": {"r²SCAN+rVV10": 4.48, "r²SCAN": 4.5, "PBEsol": 3.97, "LDA": 3.95, "HSE06": 5.6}, "last_filled_and_first_empty_levels'_shifts_from_the_polar_phase_eV": {"HSE06": [-0.05, -0.04]}, "lowest_sites_found": [{"what": "F", "bonded_sites": ["Hf", "La", "Zr"], "nearest_dopant_A": 2.2}, {"what": "F", "bonded_sites": ["La", "Zr", "Zr"], "nearest_dopant_A": 2.1}, {"what": "F", "bonded_sites": ["Hf", "Hf", "La"], "nearest_dopant_A": 2.2}, {"what": "F", "bonded_sites": ["Hf", "La", "Zr"], "nearest_dopant_A": 2.2}]}, "antipolar orthorhombic (Pbca)": {"search": "PET-MAD relaxed 251 starts, of which 251 kept this phase, and r²SCAN+rVV10 refined 18.", "r²SCAN+rVV10": {"a_b_c_A": [5.301, 5.111, 5.168], "volume_per_cation_site_A3": 35.01, "by_element": {"La": {"coordination": 7.0, "bond_A": 2.391, "bader_charge_e": 2.17}, "Hf": {"coordination": 6.7, "bond_A": 2.139, "bader_charge_e": 2.73}, "Zr": {"coordination": 6.7, "bond_A": 2.15, "bader_charge_e": 2.69}, "O": {"coordination": 3.3, "bond_A": 2.153, "bader_charge_e": -1.35}, "F": {"coordination": 2.7, "bond_A": 2.242, "bader_charge_e": -0.81}}}, "r²SCAN": {"a_b_c_A": [5.312, 5.126, 5.184]}, "PBEsol": {"a_b_c_A": [5.29, 5.105, 5.161]}, "LDA": {"a_b_c_A": [5.248, 5.065, 5.118]}, "gap_eV": {"r²SCAN+rVV10": 4.35, "r²SCAN": 4.35, "PBEsol": 3.83, "LDA": 3.83, "HSE06": 5.49}, "last_filled_and_first_empty_levels'_shifts_from_the_polar_phase_eV": {"HSE06": [-0.03, -0.13]}, "lowest_sites_found": [{"what": "F", "bonded_sites": ["La", "Zr", "Zr"], "nearest_dopant_A": 2.2}, {"what": "F", "bonded_sites": ["Hf", "La", "Zr"], "nearest_dopant_A": 2.1}, {"what": "F", "bonded_sites": ["Hf", "Hf", "Zr"], "nearest_dopant_A": 3.6}, {"what": "F", "bonded_sites": ["La", "Zr", "Zr"], "nearest_dopant_A": 2.2}]}, "tetragonal (P4₂/nmc)": {"search": "PET-MAD relaxed 275 starts, of which 261 kept this phase, and r²SCAN+rVV10 refined 18.", "r²SCAN+rVV10": {"a_b_c_A": [5.24, 5.178, 5.186], "volume_per_cation_site_A3": 35.18, "by_element": {"La": {"coordination": 7.8, "bond_A": 2.435, "bader_charge_e": 2.16}, "Hf": {"coordination": 6.3, "bond_A": 2.125, "bader_charge_e": 2.73}, "Zr": {"coordination": 6.8, "bond_A": 2.153, "bader_charge_e": 2.7}, "O": {"coordination": 3.3, "bond_A": 2.156, "bader_charge_e": -1.36}, "F": {"coordination": 2.6, "bond_A": 2.252, "bader_charge_e": -0.81}}, "rms_shift_from_the_pure_phase_A": 0.34, "share_of_Hf_and_Zr_with_eight_bonds_of_those_that_vacancies_allow": 0.36}, "r²SCAN": {"a_b_c_A": [5.257, 5.195, 5.202]}, "PBEsol": {"a_b_c_A": [5.223, 5.173, 5.181]}, "LDA": {"a_b_c_A": [5.174, 5.126, 5.134]}, "gap_eV": {"r²SCAN+rVV10": 4.54, "r²SCAN": 4.56, "PBEsol": 4.03, "LDA": 4.02, "HSE06": 5.69}, "last_filled_and_first_empty_levels'_shifts_from_the_polar_phase_eV": {"HSE06": [-0.08, 0.02]}, "lowest_sites_found": [{"what": "F", "bonded_sites": ["Hf", "La", "Zr", "Zr"], "nearest_dopant_A": 2.4}, {"what": "F", "bonded_sites": ["Hf", "La", "Zr", "Zr"], "nearest_dopant_A": 2.1}, {"what": "F", "bonded_sites": ["Hf", "Zr", "Zr", "Zr"], "nearest_dopant_A": 4.4}, {"what": "F", "bonded_sites": ["Hf", "Zr", "Zr", "Zr"], "nearest_dopant_A": 4.1}]}, "non-polar orthorhombic (Pbcn)": {"search": "PET-MAD relaxed 267 starts, of which 260 kept this phase, and r²SCAN+rVV10 refined 18.", "r²SCAN+rVV10": {"a_b_c_A": [5.522, 5.094, 5.229], "volume_per_cation_site_A3": 36.77, "by_element": {"La": {"coordination": 7.3, "bond_A": 2.424, "bader_charge_e": 2.18}, "Hf": {"coordination": 5.8, "bond_A": 2.1, "bader_charge_e": 2.73}, "Zr": {"coordination": 6.0, "bond_A": 2.11, "bader_charge_e": 2.69}, "F": {"coordination": 2.7, "bond_A": 2.302, "bader_charge_e": -0.82}, "O": {"coordination": 2.9, "bond_A": 2.117, "bader_charge_e": -1.35}}}, "r²SCAN": {"a_b_c_A": [5.641, 5.081, 5.256]}, "gap_eV": {"r²SCAN+rVV10": 4.78, "r²SCAN": 4.79, "HSE06": 5.93}, "last_filled_and_first_empty_levels'_shifts_from_the_polar_phase_eV": {"HSE06": [-0.16, 0.18]}, "lowest_sites_found": [{"what": "F", "bonded_sites": ["La", "Zr", "Zr"], "nearest_dopant_A": 2.2}, {"what": "F", "bonded_sites": ["La", "Zr", "Zr"], "nearest_dopant_A": 2.2}, {"what": "F", "bonded_sites": ["La", "Zr", "Zr"], "nearest_dopant_A": 2.2}, {"what": "F", "bonded_sites": ["Hf", "La", "Zr"], "nearest_dopant_A": 2.0}]}}, "r²SCAN+rVV10_structure_of_the_polar_phase": {"cell_A": [[10.654, 0.0, 0.0], [0.0, 10.245, 0.0], [0.0, 0.0, 10.339]], "fractional_positions": {"La": "0.0076 0.9984 0.9990; 0.2372 0.5077 0.2613; 0.5008 0.5033 0.5068; 0.4928 0.7545 0.7572", "Hf": "0.0170 0.0079 0.4980; 0.9837 0.2425 0.7491; 0.0108 0.5050 0.5114; 0.9734 0.7285 0.2560; 0.2673 0.2426 0.5032; 0.2471 0.7441 0.5116; 0.4924 0.2366 0.2433; 0.4868 0.2431 0.7551; 0.5161 0.5042 0.9976; 0.4845 0.7457 0.2400; 0.7369 0.0134 0.7405; 0.7630 0.2375 0.9913; 0.7748 0.2478 0.4943; 0.7652 0.7329 0.9940", "Zr": "0.9930 0.2388 0.2537; 0.0138 0.5047 0.9960; 0.9823 0.7398 0.7468; 0.2478 0.0125 0.2578; 0.2329 0.0091 0.7422; 0.2632 0.2304 0.9848; 0.2331 0.5101 0.7523; 0.2639 0.7367 0.0023; 0.5210 0.0065 0.0011; 0.5276 0.0303 0.4997; 0.7404 0.0086 0.2485; 0.7220 0.5224 0.2539; 0.7384 0.5057 0.7506; 0.7634 0.7489 0.5007", "O": "0.1483 0.1404 0.1307; 0.1209 0.1468 0.3759; 0.1344 0.1440 0.6207; 0.1222 0.1509 0.8647; 0.0534 0.4015 0.1702; 0.1741 0.4085 0.4603; 0.0649 0.4104 0.6902; 0.1821 0.4043 0.9357; 0.1145 0.6632 0.1234; 0.0981 0.6448 0.3879; 0.1254 0.6435 0.6293; 0.1146 0.6363 0.8745; 0.1844 0.9142 0.4286; 0.0662 0.9065 0.6692; 0.1903 0.8927 0.9060; 0.3926 0.1084 0.1224; 0.3744 0.1058 0.3732; 0.3921 0.1229 0.6191; 0.3687 0.0994 0.8678; 0.4011 0.3426 0.3864; 0.3270 0.3485 0.6708; 0.4310 0.3359 0.9271; 0.3927 0.6123 0.1237; 0.3605 0.6531 0.3800; 0.3560 0.6163 0.6330; 0.3623 0.5969 0.8865; 0.3115 0.8450 0.1833; 0.3201 0.8669 0.6492; 0.4298 0.8424 0.9601; 0.6397 0.1437 0.1209; 0.6216 0.1538 0.3684; 0.6416 0.1605 0.6190; 0.6175 0.1412 0.8713; 0.5624 0.4092 0.1760; 0.6872 0.4028 0.4142; 0.5744 0.4071 0.7045; 0.6826 0.4020 0.9380; 0.6292 0.6490 0.1246; 0.6175 0.6603 0.3665; 0.6506 0.6400 0.6253; 0.6274 0.6294 0.8854; 0.5743 0.9127 0.1797; 0.6864 0.9186 0.4236; 0.5791 0.9322 0.6599; 0.6780 0.8996 0.9128; 0.8789 0.1279 0.1319; 0.8707 0.1088 0.3758; 0.8887 0.1091 0.6216; 0.8574 0.1149 0.8644; 0.9341 0.3461 0.4194; 0.8262 0.3471 0.6651; 0.9292 0.3374 0.9258; 0.8727 0.6025 0.1271; 0.8585 0.6109 0.3755; 0.8856 0.6107 0.6254; 0.8675 0.5945 0.8760; 0.8309 0.8513 0.1628; 0.9296 0.8469 0.4216; 0.8195 0.8484 0.6713; 0.9197 0.8218 0.9136", "F": "0.0678 0.9091 0.2106; 0.3261 0.3311 0.1525; 0.4452 0.8658 0.4142; 0.8087 0.3496 0.1752"}}, "notes_on_the_results": {"doubts": ["The cell that is listed as tetragonal is so only on average. It has distorted with the cell's own period, and only 36% of the Hf and Zr that could have eight bonds keep them. An undistorted tetragonal phase would lie higher.", "In PBEsol, the Pbcn phase relaxed to a structure nearer to the tetragonal phase. It ended 0.34 Å rms from the pure tetragonal phase, with 0 atoms over 0.7 Å from its sites, and 36% of the way to the Pbcn phase.", "In LDA, the Pbcn phase relaxed to a structure nearer to the tetragonal phase. It ended 0.33 Å rms from the pure tetragonal phase, with 3 atoms over 0.7 Å from its sites, and 16% of the way to the antipolar phase."]}, "run_times": ["one phase's search with PET-MAD, and its r²SCAN+rVV10 relaxations in our DFT code, 20 runs (96 atoms): 800 to 9,708 s each on 8 vCPUs (AMD EPYC, Intel Xeon).", "tighter r²SCAN+rVV10 relaxations of the phases in our DFT code, 13 runs (96 atoms): 88 to 297 s each on 8 vCPUs (AMD EPYC, Intel Xeon).", "r²SCAN+rVV10 single points in our DFT code, with a search for lower electronic states and Bader charges (96 atoms): 3,367 s on 8 vCPUs (Intel Xeon).", "the phases, bands and saddle relaxed again in r²SCAN, in our DFT code, with steps from PET-MAD (96 atoms): 1,304 s on 8 vCPUs (AMD EPYC).", "tighter r²SCAN relaxations of the phases in our DFT code (96 atoms): 1,007 s on 8 vCPUs (Intel Xeon).", "r²SCAN single points in our DFT code, with a search for lower electronic states (96 atoms): 1,824 s on 8 vCPUs (Intel Xeon).", "the phases, bands and saddle relaxed again in PBEsol, in our DFT code, with steps from PET-MAD (96 atoms): 3,772 s on 8 vCPUs (Intel Xeon).", "tighter PBEsol relaxations of the phases in our DFT code (96 atoms): 547 s on 8 vCPUs (Intel Xeon).", "PBEsol single points in our DFT code, with a search for lower electronic states (96 atoms): 444 s on 8 vCPUs (Intel Xeon).", "the phases, bands and saddle relaxed again in LDA, in our DFT code, with steps from PET-MAD (96 atoms): 2,030 s on 8 vCPUs (Intel Xeon).", "tighter LDA relaxations of the phases in our DFT code (96 atoms): 410 s on 8 vCPUs (Intel Xeon).", "LDA single points in our DFT code, with a search for lower electronic states (96 atoms): 465 s on 8 vCPUs (Intel Xeon).", "HSE06 single points in our DFT code, with a search for lower electronic states (96 atoms): 76 s on one H100.", "r²SCAN+rVV10 single points in our DFT code, with a search for lower electronic states, 2 runs (96 atoms): 312 to 391 s each on 8 vCPUs (Intel Xeon)."]}